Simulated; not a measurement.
{"formula": "Gd2Co2Al", "space_group": "Immm", "property": "Mössbauer parameters", "of": {"nucleus": "155Gd"}, "method": {"name": "r²SCAN", "program": "dft", "known_error": "In our tests its isomer shifts missed 17 measured ones by 0.02 mm/s on average, of a range of 0.7."}, "notes": ["The parameters are for atoms at rest. Velocities are for the γ ray of 86.5 keV. The coupling is eQVzz, for the ground level's tabulated quadrupole moment Q of +1270 mb (Stone, IAEA, INDC(NDS)-0833, 2021).", "The isomer shift is against a source in SmPd₃, from the density at the nucleus by a straight line that is fitted to the measured shifts of 17 sites. Thirteen of those sites are in closely related silicides, and none is in an oxide. In our tests on three metals, Vzz was 0.4 to 1.6 times the measured one.", "Spin–orbit coupling is left out, which can move the gradients at and beside Gd. In our tests it moved some heavy elements' by next to nothing, and Bi's in Bi₂Se₃ by over half.", "The gradients are those of the magnetic state, whose order, uneven filling of the orbitals or slight distortion can give a site a gradient or an asymmetry that the structure's symmetry forbids.", "The remaining notes are on the crystal's structure and ground state.", "r²SCAN puts the magnetic metals Cr, Fe and Co too low in energy beside many of their compounds, so one that has been made can seem unstable, most of all where that element is among its competing phases.", "r²SCAN can give a metal moments that are too large, or that the real one lacks, and can choose the wrong order."], "values": {"sites": {"Gd": {"isomer_shift_mm_per_s": 0.14, "quadrupole_coupling_mm_per_s": -5.45, "Vzz_1e21_V_per_m2": -12.4, "asymmetry": 0.79, "Vzz_axis": "along c"}}}, "structure": {"cell": {"a": 4.157, "b": 5.326, "c": 8.674}, "sites": [["Gd", "4i", 0, 0, 0.2958], ["Co", "4g", 0, 0.2845, 0], ["Al", "2b", 0, 0.5, 0.5]], "relaxed_in": "r²SCAN", "starting_structure": "a measured one from the Crystallography Open Database"}, "ground_state": {"method": "r²SCAN", "program": "dft", "energy_above_hull_meV_per_atom": 32, "magnetic_order": "ferrimagnetic"}, "notes_on_the_results": {"notes": ["No hyperfine field is given, since in our tests at Eu and Gd its contact part was 3 to 8 times the whole measured field."]}, "run_times": {"this_property": ["r²SCAN single point with electric field gradients, 2 runs (5 atoms, spin-polarised): 49 s (1,920 k-points) and 75 s (4,000 k-points) on 16 vCPUs (AMD EPYC)."]}}